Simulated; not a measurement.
{"formula": "HoPdBi", "space_group": "F-43m", "property": "band gap", "method": {"name": "HSE06, without phonons or spin–orbit coupling", "program": "our DFT code", "known_error": "We have no test on a narrow gap among heavy atoms with 4f electrons in the core, and in our tests on 56 compounds of Tl, Pb or Bi, HSE06 without spin–orbit coupling missed the measured gap by 0.5 eV on average, and was usually too wide."}, "notes": ["Spin–orbit coupling, which is left out, may narrow or close this gap.", "In our tests on 266 insulators with bismuth, it took 0.45 eV off the gap in the median, and up to 1.7.", "Real 4f levels can lie within the gap, and absorb light below it.", "The remaining notes are on the crystal's structure and ground state.", "Ho is calculated as trivalent, with its 4f electrons held in the core, so their moment and levels are left out. Its PAW file is pslibrary's, regenerated with an added f projector that was set by agreement with VASP.", "The ground state's values with spin–orbit coupling are our DFT code's without it, plus the changes that VASP finds in r²SCAN, since our DFT code can't add it with our PAW files that hold 4f electrons in the core."], "caution": "The crystal's structure or ground state is in some doubt; see the notes after the results.", "structure": {"cell": {"a": 6.65}, "sites": [["Ho", "4a", 0, 0, 0], ["Pd", "4c", 0.25, 0.25, 0.25], ["Bi", "4b", 0.5, 0.5, 0.5]], "relaxed_in": "r²SCAN", "starting_structure": "a calculated one from the Materials Project"}, "values": {"band_gap_eV": 0.14, "gap_type": "direct", "valence_top_at": "Γ", "conduction_bottom_at": "Γ", "least_direct_gap_eV": 0.14, "band_gap_with_spin_orbit_eV": null}, "ground_state": {"method": "r²SCAN", "program": "our DFT code", "energy_above_hull_meV_per_atom": 0, "band_gap_eV": 0.0, "band_gap_with_spin_orbit_eV": 0.0, "magnetic_order_without_4f_moments": "none"}, "notes_on_the_results": {"notes": ["The gap with spin–orbit coupling isn't calculated, since our PAW files with 4f electrons in the core are only scalar-relativistic. The change that VASP finds in the ground state's gap can't stand in for it, since that gap is closed or may be inverted.", "The remaining notes are on the crystal's structure and ground state.", "The ground state's bands, in r²SCAN, touch or overlap only slightly, and that functional can close a real gap."]}, "run_times": {"this_property": ["Our DFT code, HSE06 single point (3 atoms, 6×6×6 k-mesh): 11 s on 16 vCPUs (AMD EPYC).", "Our DFT code, HSE06 single point with band energies, 3 runs (3 atoms, 6×6×6 k-mesh, bands at 2 k-points): 17 to 23 s each on 16 vCPUs (AMD EPYC), summing to 62 s.", "Together these used 19 vCPU-minutes."]}}